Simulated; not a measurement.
{"formula": "Zr3Ir2CuZnGa2", "space_group": "Amm2", "property": "Mössbauer parameters", "of": {"nucleus": "193Ir"}, "method": {"name": "r²SCAN", "program": "dft", "known_error": "These runs use's own PAW data, which differ from the ground state's."}, "notes": ["Spin–orbit coupling is left out, which can move the gradients at and beside Ir. In our tests it moved some heavy elements' by next to nothing, and Bi's in Bi₂Se₃ by over half."], "structure": {"cell": {"a": 3.317, "b": 12.576, "c": 7.245}, "sites": [["Zr", "2a", 0, 0, 0], ["Zr", "4d", 0, 0.1971, 0.3958], ["Ir", "4e", 0.5, 0.1678, 0.0957], ["Cu", "2a", 0, 0, 0.5991], ["Zn", "2b", 0.5, 0, 0.3349], ["Ga", "4e", 0.5, 0.1309, 0.7274]], "relaxed_in": "r²SCAN", "starting_structure": "a calculated one from the Open Quantum Materials Database"}, "values": {"sites": {"Ir": {"isomer_shift_mm_per_s": 1.56, "quadrupole_splitting_mm_per_s": 6.37, "Vzz_1e21_V_per_m2": 41.2, "asymmetry": 0.11, "Vzz_axis": "along a"}}}, "ground_state": {"method": "r²SCAN", "program": "dft", "energy_above_hull_meV_per_atom": 5, "magnetic_order": "none"}, "notes_on_the_results": {"notes": ["The parameters are for atoms at rest. Velocities are for the γ ray of 73 keV. The splitting has the sign of eQVzz, for the ground level's tabulated quadrupole moment Q of +751 mb (Stone, IAEA, INDC(NDS)-0833, 2021).", "By Löwdin's projections in the DFT code, Ir's d orbitals hold 8.02 electrons, and dxy + dx²−y² − (dxz + dyz)/2 − dz² is +0.07, with z along the axis of Vzz. These counts move charge from anions to cations, so they compare only between sites with like neighbours, and to about 0.03 electron. A positive imbalance makes Vzz more positive, but uneven p orbitals, which aren't counted, often outweigh it.", "The isomer shift is against Ir metal, from the density at the nucleus by a straight line that is fitted to the measured shifts of 7 sites. So few sites make the known error itself unsure, and five of them are complex ions, which we calculated in salts of our own choice."]}, "run_times": {"this_property": ["r²SCAN single point with electric field gradients (9 atoms, 2,688 k-points): 4.4 min on 4 vCPUs (Intel Xeon).", "r²SCAN single point with electric field gradients on a coarser k-mesh as a check (9 atoms, 1,344 k-points): 77 s on 4 vCPUs (Intel Xeon).", "r²SCAN single point (9 atoms, 600 k-points): 65 s on 4 vCPUs (AMD EPYC).", "Together these used 27 vCPU-minutes."]}}